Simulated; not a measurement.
{"formula": "Ta7Nb2", "space_group": "P-3m1", "property": "surface energy and work function", "of": {"face": "(1 1 -2 0)", "termination": "Ta7Nb2, with Ta7Nb2 at 2.34 Å beneath it as cut"}, "method": {"name": "r²SCAN on a slab", "program": "dft", "known_error": "In our r²SCAN tests, work functions were 0.2 eV too low on average and up to 0.7 (37 faces of 16 crystals), and five elements' mean surface energies within 21% of measurement; compounds' are untested."}, "notes": ["The surface stress is rough: in our test on one face of a metal, it went from 0.8 to 1.9 N/m with the mesh and the thickness.", "The cut breaks 28.8 Ta–Ta (2.84 to 3.33 Å) and 23.1 Ta–Nb (2.85 to 3.35 Å) bonds per nm², for the two new faces together.", "The slab is bare and stoichiometric. A learned potential (PET-OMat) chose its cut and starting positions, from which r²SCAN relaxed it. A reconstruction may have been missed, and no other thickness was tried.", "The values leave out spin–orbit coupling."], "structure": {"cell": {"a": 4.681, "c": 8.559}, "sites": [["Ta", "1a", 0, 0, 0], ["Ta", "2c", 0, 0, 0.3338], ["Ta", "2d", "1/3", "2/3", 0.1137], ["Ta", "2d", "1/3", "2/3", 0.4494], ["Nb", "2d", "1/3", "2/3", 0.781]], "relaxed_in": "r²SCAN", "starting_structure": "a guess, made by putting other elements into another crystal's structure, and relaxing or resizing it with learned potentials", "slab": {"atoms": 45, "thickness_A": 11.7, "surface_cell": {"a": 8.11, "b": 8.56, "gamma": 90.0}}}, "values": {"surface_energy_J_per_m2": 2.5, "work_function_eV": 4.78, "tensile_surface_stress_averaged_over_directions_N_per_m": 2.4, "outer_atoms_move_out_from_slab_middle_A": {"Ta": -0.12, "Nb": -0.09}}, "ground_state": {"method": "r²SCAN", "program": "dft", "energy_above_hull_meV_per_atom": 9, "magnetic_order": "none"}, "run_times": {"this_property": ["The learned potential PET-OMat, first guess at the structure, which DFT may not use (9 atoms): 7 s on 4 vCPUs (AMD EPYC).", "The learned potential PET-OMat, screening and relaxations of candidate slabs, 3 runs (at most 112 atoms): from 30 s (1 face) to 2.2 min (15 faces) on 16 vCPUs (Intel Xeon), summing to 3.5 min.", "r²SCAN relaxation in a fixed cell, 4 runs (cell with vacuum): from 13 s (18 atoms, 64 k-points, 6 steps) to 2.0 min (36 atoms, 40 k-points, 6 steps) on 16 vCPUs, summing to 4.0 min.", "r²SCAN single point, 8 runs: from 8 s (9 atoms, 1,152 k-points) to 45 s (36 atoms, 84 k-points, cell with vacuum) on 16 vCPUs, summing to 3.5 min.", "Together these used 2.9 vCPU-hours.", "These runs were for 4 cuts of its faces together."]}}